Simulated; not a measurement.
{"material": "amorphous In₈₈Sn₁₂ oxide", "nominal_atomic_percent": {"In": 34.38, "O": 60.94, "Sn": 4.69}, "how_its_cells_were_made": "The learned potential PET-MAD-S 1.6 cooled 6 melts of about 99 atoms (starting temperature 3200 to 3500 K) at 70 to 660 K/ps, with its pressure corrected to DFT's, to 45% of their starting temperature, and then to 300 K in a few ps. VASP, in r²SCAN+rVV10 without spin, then relaxed each glass's atoms and volume at 0 K. Springs kept the hot anions from pairing. So fast a quench leaves more disorder than a real glass has, and the composition may really crystallise or unmix.", "cell": "Number 4 of 6. One cell's values scatter about the glass's.", "atoms_in_the_cell": {"In": 34, "O": 61, "Sn": 5}, "structure": {"method": "A learned potential's quench, last relaxed in r²SCAN+rVV10 by our DFT code.", "cubic_cell_side_angstrom": 11.014, "positions_angstrom": {"In": [[2.02, 8.33, 7.92], [7.15, 8.1, 5.62], [5.33, 10.29, 3.23], [0.09, 7.09, 10.78], [4.08, 3.85, 3.5], [9.83, 4.33, 1.19], [3.66, 1.86, 9.61], [0.04, 3.19, 4.26], [1.01, 10.56, 10.17], [3.86, 7.61, 5.41], [2.47, 3.16, 6.39], [2.55, 0.39, 4.47], [6.34, 10.77, 10.05], [1.23, 1.55, 1.45], [9.13, 10.48, 1.7], [9.27, 1.26, 10.03], [9.75, 7.6, 3.27], [3.85, 8.85, 10.68], [9.59, 8.83, 8.33], [5.52, 5.15, 0.03], [2.7, 4.65, 0.59], [6.4, 2.31, 0.99], [0.46, 3.56, 9.4], [0.31, 5.87, 6.76], [0.38, 0.61, 7.22], [1.4, 6.15, 3.7], [7.47, 5.13, 3.18], [3.52, 5.52, 8.16], [1.65, 8.99, 2.18], [9.99, 10.39, 4.71], [8.2, 4.72, 9.27], [4.71, 7.19, 2.51], [5.98, 4.99, 5.94], [6.06, 7.9, 8.53]], "O": [[10.98, 7.04, 4.98], [0.28, 1.4, 9.12], [0.18, 7.22, 8.45], [2.3, 4.63, 2.61], [1.71, 4.32, 7.98], [0.89, 10.82, 5.39], [8.65, 8.87, 4.52], [5.12, 1.17, 10.89], [0.5, 7.15, 1.97], [1.61, 8.7, 0.04], [9.12, 5.94, 10.91], [2.59, 2.48, 4.39], [7.4, 6.16, 4.93], [3.92, 6.47, 0.7], [10.75, 9.6, 2.88], [1.16, 4.61, 5.24], [7.71, 1.67, 5.77], [3.0, 10.85, 10.11], [10.88, 2.38, 6.2], [10.7, 0.37, 0.53], [4.75, 3.69, 1.52], [2.38, 6.68, 6.65], [9.45, 5.6, 2.77], [3.23, 9.38, 6.51], [4.25, 9.19, 1.73], [9.98, 4.55, 7.88], [2.23, 0.06, 2.44], [6.29, 1.01, 2.79], [6.28, 8.73, 10.7], [7.94, 3.28, 2.14], [6.42, 9.97, 6.44], [3.95, 4.23, 9.81], [9.5, 10.54, 6.77], [4.5, 5.82, 4.19], [7.95, 7.84, 7.59], [6.16, 3.6, 4.21], [2.05, 2.63, 10.9], [8.65, 1.94, 8.15], [2.71, 7.83, 3.61], [4.49, 0.23, 4.96], [5.83, 1.02, 8.06], [8.19, 10.5, 9.04], [3.5, 7.41, 9.12], [9.53, 8.53, 10.44], [2.98, 1.32, 7.51], [5.33, 6.92, 6.82], [9.01, 3.61, 4.66], [11.0, 2.91, 2.27], [6.77, 6.35, 9.75], [4.93, 9.65, 8.78], [9.66, 3.28, 10.43], [8.3, 8.56, 1.87], [4.23, 4.2, 6.69], [9.13, 0.78, 3.4], [6.59, 6.33, 1.62], [6.88, 3.69, 10.5], [7.38, 4.31, 7.34], [0.58, 9.8, 8.3], [5.51, 8.45, 4.15], [0.76, 5.11, 10.89], [7.85, 0.65, 0.45]], "Sn": [[8.94, 3.23, 6.65], [4.57, 10.8, 7.03], [7.66, 2.12, 3.84], [7.82, 7.5, 0.26], [7.65, 0.36, 7.26]]}}, "density": {"method": "The volume that VASP's r²SCAN+rVV10 gave after the learned potential's quench.", "known_error": "It was 4% from the measured density (root mean square) in 45 oxide glasses and dense films.", "g_per_cm3": 6.8}, "thermal_conductivity": {"method": "Calculated by the harmonic theory of Allen and Feldman, in r²SCAN+rVV10 without spin, by our plane-wave PAW DFT code. That relaxed the cell's atoms again at its volume, to 0.003 eV/Å, and found its force constants by perturbation theory, at 500 eV and Γ. They were interpolated to 4×4×4 wavevectors, with the long-ranged forces of the Born charges. A mode's diffusivity sums its couplings to the others by the heat flux, and we gave that sum's delta function a Gaussian's standard deviation of 0.99 meV, which is four spacings of the lower half of the modes. The modes have Bose–Einstein statistics, and the structure is frozen at every temperature. Anharmonicity, the long free paths of sound waves, any electrons' heat and a film's interfaces are left out.", "known_error": "It usually reads low, and it failed its check on films. For about 55 bulk oxide glasses at room temperature, it gave a median 0.8 of the measured value, and 0.65 to 1.1 for eight in ten. About a quarter of those were measured as diffusivities, which we multiplied by our own heat capacities. For 19 oxide and nitride films the median was 0.8 too, but that range was 0.5 to 1.6, and it predicted the changes between one laboratory's films no better than assuming none. In–Zn and In–Ga–Zn oxides read 0.45 to 0.75, and no oxide of Hf or Zr could be checked. Other temperatures are nearly unchecked, and the cold values can be much lower still, as Si₃N₄'s was at 100 K.", "at_300_k_w_per_m_k": 0.78, "along_x_y_and_z_at_300_k_w_per_m_k": [0.751, 0.76, 0.829], "by_temperature_w_per_m_k": {"100 K": 0.443, "150 K": 0.579, "200 K": 0.673, "250 K": 0.737, "300 K": 0.78, "400 K": 0.832, "500 K": 0.86, "600 K": 0.876}}, "dielectric_response": {"method": "Perturbation theory in r²SCAN+rVV10 by our DFT code, on a shifted 2×2×2 mesh, with the ions' part from the harmonic modes at Γ. One soft mode can dominate that part in a cell.", "known_error": "These weren't themselves checked against measurements. In 356 oxide cells both constants were a median 2% above those of a method in VASP, whose static constant erred by about 25% against measured oxides. That one was 1.6 to 1.8 times too high for five of nine films with much La or Zr, and only 0.4 to 0.6 of the four highest measured constants, those of Nb₂O₅, SrTa₂O₆, LaLuO₃ and a bismuth borate.", "electronic_dielectric_constant": 4.55, "static_dielectric_constant": 17.8, "mean_born_charges_e": {"In": 3.27, "O": -2.15, "Sn": 4.06}}, "notes_on_the_results": {"remarks": ["3 of the 6 melts showed Bragg peaks at first, and ended amorphous only when cooled again, faster."]}, "run_times": ["r²SCAN+rVV10 relaxation, perturbation theory with a field and Allen–Feldman sums in our DFT code (100 atoms): 530 s on 16 vCPUs (AMD EPYC)."]}